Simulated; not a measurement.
{"formula": "CeRh3", "space_group": "Pm-3m", "property": "phonon-limited electrical resistivity", "method": {"name": "Harmonic phonons and their coupling to the electrons by linear response in PBEsol, with spin–orbit coupling, and then the Boltzmann equation, whose result our own script scales to the converged plasma energy", "program": "dft", "known_error": "In our tests on 16 heavy metals it gave 0.6 to 1.3 times the measured resistivities, and typically 0.85 times, but no crystal in those tests has f electrons among its bands."}, "notes": ["The mesh of phonons stands for a supercell 12 Å wide. The electrons' smearing of 0.4 eV, with which the phonons were calculated, can hide a weak charge-density wave. For the sums over the Fermi surface, the phonons and their coupling were interpolated onto a much denser mesh.", "The wire is a square one along an edge of the cubic cell, whose walls scatter every electron diffusely. Wires in other directions may differ: in our two tests on cubic metals, they gave up to 7% more in NiAl, and about twice as much in ReO₃.", "In our tests on 19 superconductors, which were without spin–orbit coupling, λ in PBEsol missed the value inferred from experiment by a factor of 1.4 on average.", "It's in PBEsol since we don't run r²SCAN's linear response with spin–orbit coupling.", "The remaining notes are on the crystal's structure and ground state.", "r²SCAN leaves the 4f electron of trivalent Ce at the Fermi level, which can make an insulator a metal. A partly filled 4f shell has several states in r²SCAN, and a calculation can end in one that is up to 0.1 eV per atom above the lowest."], "caution": "Some of these results are doubtful; see the notes after them.", "values": {"resistivity_300K_microohm_cm": 12, "resistivity_rise_300K_percent_per_K": 0.36, "resistivity_77K_microohm_cm": 2.0, "resistivity_of_8nm_wire_along_best_of_three_axes_300K_microohm_cm": 18, "current_weighted_mean_free_path_300K_nm": 7.2, "drude_lifetime_300K_fs": 14, "electronic_thermal_conductivity_by_wiedemann_franz_300K_W_per_m_K": 61, "plasma_energy_eV": 5.5, "root_mean_square_fermi_speed_1e6_m_per_s": 0.48, "states_of_both_spins_at_fermi_level_per_eV_per_atom": 0.78, "electron_phonon_coupling_lambda": 0.29, "transport_electron_phonon_coupling": 0.31, "phonon_energy_below_which_half_of_the_transport_coupling_lies_meV": 16, "phonon_energy_below_which_half_of_the_resistivity_at_77K_lies_meV": 15}, "structure": {"cell": {"a": 4.032}, "sites": [["Ce", "1a", 0, 0, 0], ["Rh", "3c", 0, 0.5, 0.5]], "relaxed_in": "r²SCAN", "starting_structure": "a measured one from the Crystallography Open Database"}, "ground_state": {"method": "r²SCAN", "program": "dft", "energy_above_hull_meV_per_atom": 0, "magnetic_order": "none"}, "notes_on_the_results": {"notes": ["The values aren't for the structure given, but for the one to which it relaxes again in PBEsol without spin–orbit coupling, where its volume is 2.5% smaller.", "In μΩ cm, the resistivity is 1207 times the transport coupling, λ_tr, over the square of the plasma energy in eV, times 0.97 for how fully 300 K excites the phonons, and times 0.98 for the rest: the current favours the states that scatter least, and the bands change within kT of the Fermi level. The rise with temperature and the value at 77 K are by Ziman's formula, which at 77 K lay 10 to 80% above the full Boltzmann equation in our tests.", "The mean free path isn't scaled to the converged plasma energy, and its convergence with the mesh for the Fermi surface wasn't checked. With an eighth of the points on the mesh for the Fermi surface, the resistivity comes out 2% lower, and the wire's differs by 2%. The full mesh's density of states is within 3% of the converged one. The phonons' own mesh wasn't refined. The phonons were calculated directly at none of the wavevectors that would double the primitive cell, so an instability there could be missed.", "PBEsol treats the f electrons of Ce as ordinary band electrons, which is wrong where they are nearly localised. Their repulsion, which is left out, makes them heavier and scatters the carriers, so the real resistivity may be several times higher.", "The remaining notes are on the crystal's structure and ground state.", "Learned potentials relaxed some other structures of this formula and put them higher, and DFT didn't calculate them, so one may still be lower."]}, "run_times": {"this_property": ["PBEsol single point (4 atoms, 128 k-points): 4 s on 4 vCPUs (AMD EPYC).", "PBEsol relaxation, 2 runs (4 atoms): 7 s (9×9×9 k-mesh, 5 steps) and 12 s (3,456 k-points, 4 steps) on 4 vCPUs (AMD EPYC).", "PBEsol+SOC DFPT electron–phonon coupling with its ground state, Boltzmann resistivity and Eliashberg equations (4 atoms, 9×9×9 k-mesh, 3×3×3 q-mesh, 24×24×24 fine k- and q-mesh): 7.5 min on 60 vCPUs (Intel Xeon).", "Together these used 7.6 vCPU-hours."]}}